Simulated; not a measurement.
{"formula": "Li2CeMoO4", "space_group": "I-4m2", "property": "effective masses", "method": {"name": "r²SCAN+U without spin–orbit coupling or phonons, as the bare bands' conductivity masses, averaged over each edge's carriers at 300 K", "program": "The DFT code and BoltzTraP2 26.3.1"}, "notes": ["A carrier's mass is the harmonic mean over directions.", "The distance to the next band is the least at one k-point, among the states within 0.1 eV of the edge.", "The masses are averaged over magnetic domains.", "The moments are held in their order, which a real crystal may have lost at 300 K. Another order, even of nearly the same energy, can halve or double a heavy mass.", "Values are capped at 50 mₑ. A heavier mass is only rough, and the interpolation's noise can make it far too light.", "These masses can depend strongly on the U, and with the same U two codes differed by a quarter in one of our tests. Real carriers in such a crystal may hop as small polarons, which are left out.", "The remaining notes are on the crystal's structure and ground state.", "The gap in r²SCAN+U may be too narrow, but a U on Mo or W can also open a gap in a crystal that is really a metal.", "r²SCAN+U can choose the wrong magnetic order, or give one to a crystal that really has none."], "caution": "Some of these results are doubtful; see the notes after them.", "values": {"electron_mass_mₑ": 0.7, "electron_masses_by_direction_mₑ": {"in the ab plane": 0.47, "along c": "over 50"}, "electron_density_of_states_mass_mₑ": 2.4, "effective_density_of_conduction_states_at_300_K_per_cm3": 9.4e+19, "distance_to_the_next_conduction_band_of_its_spin_eV": 0.26, "hole_mass_mₑ": "over 50", "hole_masses_by_direction_mₑ": {"in the ab plane": "over 50", "along c": "over 50"}, "hole_density_of_states_mass_mₑ": 34, "effective_density_of_valence_states_at_300_K_per_cm3": 5e+21, "distance_to_the_next_valence_band_of_its_spin_eV": 2.24}, "structure": {"cell": {"a": 4.444, "c": 10.054}, "sites": [["Li", "2a", 0, 0, 0], ["Li", "2c", 0, 0.5, 0.25], ["Ce", "2b", 0, 0, 0.5], ["Mo", "2d", 0, 0.5, 0.75], ["O", "4e", 0, 0, 0.2514], ["O", "4f", 0, 0.5, 0.5382]], "relaxed_in": "r²SCAN+U (U = 1 eV on Ce and 2.7 eV on Mo)", "starting_structure": "a calculated one from the Alexandria database"}, "ground_state": {"method": "r²SCAN+U", "program": "dft", "energy_above_hull_meV_per_atom": 140, "magnetic_order": "antiferromagnetic"}, "notes_on_the_results": {"notes": ["Electrons: 0.47 mₑ in the ab plane and over 2800 along c, with a harmonic mean of 0.70. Their density-of-states mass, with all bands and valleys, is 2.41 mₑ. At the edge's own wavevector, the next band of its spin lies 0.29 eV higher. Among the states within 0.1 eV of the edge, that vertical distance falls to about 0.26 eV.", "Holes: 210 mₑ in the ab plane and 300 along c, with a harmonic mean of 230. Their density-of-states mass, with all bands and valleys, is 34.3 mₑ. At the edge's own wavevector, the next band of its spin lies 2.39 eV lower. Among the states within 0.1 eV of the edge, that vertical distance falls to about 2.24 eV.", "The gap of these bands, 1.05 eV, is well under HSE06's, 2.34, but HSE06 can overstate the gaps of such compounds, so either may be the nearer.", "The conduction band may be cerium's 4f, which r²SCAN misplaces.", "The magnetic cell is twice as large as the crystal's primitive cell. That folds the bands, so the next band can be the same one, brought from another wavevector.", "The remaining notes are on the crystal's structure and ground state.", "One compound that might be among its lowest competing phases, LiCe₉Mo₁₆O₃₅ (space group C2/m, with 61 atoms in its primitive cell), went uncalculated, so the energy above the hull may be too low.", "The lowest calculated mixture of competing phases rests on the fitted energy of Mo, with which that metal's compounds are usually off by 0.1 eV for each of its atoms, and seldom by over 0.3. Alloys and other metal-rich compounds of Mo are left out in r²SCAN+U, and one of them might lower the mixture."], "on_the_method": {"known_error": "We have no test on magnets or on bands as narrow as its holes', whose masses depend strongly on the functional and the U, and whose real carriers often hop as small polarons."}}, "run_times": {"this_property": ["r²SCAN+U single point with band energies, 6 runs (16 atoms, 210 k-points, spin-polarised): from 78 s (bands at 1 k-point) to 4.0 min (bands at 320 k-points) on 16 vCPUs (Intel Xeon), summing to 15 min.", "BoltzTraP2, band interpolation and Boltzmann transport (16 atoms, 10 bands, 604 irreducible k-points): 11 s on 4 vCPUs (AMD EPYC).", "Together these used 4.1 vCPU-hours."]}}